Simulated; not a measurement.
{"formula": "RbMg2PuCl8", "space_group": "P-1", "property": "band gap", "method": {"name": "HSE06, without phonons or spin–orbit coupling", "program": "dft", "known_error": "We have no test on such magnets, and in our tests on four magnetic dioxides of actinides HSE06 missed the measured gap by 0.3 eV on average."}, "notes": ["The least direct gap is taken within one spin.", "Spin–orbit coupling, which is left out, splits a partly filled f shell, and may change this gap markedly.", "Coordinates of k are in the reciprocal axes of the conventional cell.", "The remaining notes are on the crystal's structure and ground state.", "A partly filled 5f shell has several states in r²SCAN, and a calculation can end in one that is up to 0.1 eV per atom above the lowest, with another gap and another ranking of the magnetic orders.", "r²SCAN puts the filled 5f levels of plutonium too high and the empty ones too low, so the real gap may be much wider than r²SCAN's, as it was by 1.5 to 2 eV in our tests of three dioxides.", "r²SCAN+rVV10 can choose the wrong magnetic order, or give one to a crystal that really has none."], "caution": "The crystal's structure or ground state is in some doubt; see the notes after the results.", "structure": {"cell": {"a": 6.179, "b": 6.513, "c": 8.951, "alpha": 74.91, "beta": 78.84, "gamma": 79.49}, "sites": [["Rb", "1a", 0, 0, 0], ["Mg", "2i", 0.4715, 0.46, 0.2126], ["Pu", "1b", 0, 0, 0.5], ["Cl", "2i", 0.1487, 0.6812, 0.7442], ["Cl", "2i", 0.2386, 0.7681, 0.2947], ["Cl", "2i", 0.3215, 0.2442, 0.4683], ["Cl", "2i", 0.401, 0.2719, 0.0344]], "relaxed_in": "r²SCAN+rVV10", "starting_structure": "a calculated one from the Alexandria database"}, "values": {"band_gap_eV": 3.64, "gap_type": "indirect, but nearly direct", "valence_top_at": "zone-boundary point k = (0.5, 0, 0.5)", "conduction_bottom_at": "zone-boundary point k = (0.5, 0.5, 0.5)", "least_direct_gap_eV": 3.66, "least_direct_gap_at": "zone-boundary point k = (0.5, 0.5, 0.5)", "band_gap_with_spin_orbit_eV": null}, "ground_state": {"method": "r²SCAN+rVV10", "program": "dft", "energy_above_hull_meV_per_atom": 105, "band_gap_eV": 0.99, "band_gap_with_spin_orbit_eV": 0.87, "magnetic_order": "ferromagnetic", "kind_of_order_is_decided_in_this_method": false}, "notes_on_the_results": {"notes": ["Both edges belong to the majority spin.", "HSE06 with spin–orbit coupling isn't set up here for magnets. The change that the coupling makes in r²SCAN+rVV10 would leave a gap of 3.53 eV, but what it does to this partly filled shell there needn't hold in HSE06.", "The remaining notes are on the crystal's structure and ground state.", "The ground state's moments on plutonium are the spins alone, without the orbital moments that spin–orbit coupling brings. The real moments on plutonium, and their order, may be quite different, or they may vanish.", "The magnetic order is undecided, since the lowest states are too close to rank with confidence."]}, "run_times": {"this_property": ["HSE06 single point with band energies, 2 runs (12 atoms, 24 k-points, bands at 4 k-points, spin-polarised): 5.5 to 8.2 min each on 16 vCPUs (Intel Xeon).", "PBEsol+U single point, 2 runs (12 atoms, 12 k-points, spin-polarised): 11 to 29 s each on 4 vCPUs (Intel Xeon).", "PBEsol+U search for the lowest filling of the orbitals (12 atoms, 12 k-points, spin-polarised, light settings): 60 s on 4 vCPUs (Intel Xeon).", "Together these used 3.8 vCPU-hours."]}}